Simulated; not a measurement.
{"formula": "CuAuBe4", "space_group": "F-43m", "property": "plasma frequency and Fermi velocity", "method": {"name": "r²SCAN", "program": "The DFT code and BoltzTraP2 26.3.1", "known_error": "In our tests on 28 metals, its plasma frequencies missed the measured ones by 13% in the median and were mostly too high, most of all in the magnets Fe and FeSn, at 1.7 and 2.6 times the measured."}, "notes": ["BoltzTraP2 interpolated the bands from 120 irreducible k-points. The sums over the Fermi surface are at 300 K, without spin–orbit coupling. The plasma frequency is Drude's, unscreened. All electrons are taken to have one mean free path λ, which isn't calculated. Correlations that make electrons heavier are left out."], "structure": {"cell": {"a": 6.174}, "sites": [["Cu", "4a", 0, 0, 0], ["Au", "4c", 0.25, 0.25, 0.25], ["Be", "16e", 0.6254, 0.6254, 0.6254]], "relaxed_in": "r²SCAN", "starting_structure": "a calculated one from the Alexandria database"}, "values": {"plasma_frequency_eV": 5.41, "rms_fermi_velocity_1e5_m_per_s": 9.27, "resistivity_times_mean_free_path_1e-16_ohm_m2": 15.8}, "ground_state": {"method": "r²SCAN", "program": "dft", "energy_above_hull_meV_per_atom": 0, "magnetic_order": "none"}, "notes_on_the_results": {"notes": ["On their own k-mesh, these sums have 0.13 states per eV and atom at the Fermi level."]}, "run_times": {"this_property": ["r²SCAN single point with band energies, 3 runs (6 atoms, 9×9×9 k-mesh): from 4 s (bands at 56 k-points) to 19 s (bands at 320 k-points) on 4 vCPUs (Intel Xeon), summing to 28 s.", "BoltzTraP2, band interpolation and Boltzmann transport, 2 runs (6 atoms, 4 bands): 7 s (56 irreducible k-points) and 7 s (120 irreducible k-points) on 4 vCPUs (Intel Xeon).", "Together these used 2.8 vCPU-minutes."]}}